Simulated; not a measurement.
{"series": "Capture at the levels of W_In–Zn_Ga in crystalline InGaZnO₄, with Ga and Zn ordered in rows", "what_changes": "the charge", "about": "These values are gathered from the members' own records, and the series may have further members that aren't given here. A pair of members is compared in the methods that have both. The methods disagree on it if two put it in opposite orders, each by more than any stated margin, and it's otherwise too close to tell if one is within that margin. Signs are counted likewise. A percentage is null where the mean size is within the margin. Agreement between methods doesn't show that they're right.", "quantities": [{"quantity": "the level above the valence band, in eV", "methods_and_checks": ["DFT, in supercells of 120 to 224 sites, with the screened hybrid HSE06, r²SCAN with 1/ε∞ of exact exchange (DD-r²SCAN), the middle-range hybrid HISS and plain r²SCAN. Each has its own band edges and its own curves, along the line between the two charges' minima. A small v is a vacancy. HSE06's levels passed their lab check, missing 55 measured ones, mostly in Si, Ge and GaN, by 0.13 eV on average (10% of the gap), while HISS's and r²SCAN's failed it. HSE06's differences within a host missed by 0.14 eV, nearly their own mean size, its only three in oxides were about 0.4 eV too shallow, and no gate oxide or silicon nitride was checked."], "members": [{"member": "(+2/+1)", "note": "It lies on site 2 of In's 2 kinds (6 O at a mean 2.19 Å in the crystal).", "HSE06": 2.38, "DD-r²SCAN": 2.81, "HISS": 2.72, "r²SCAN": 1.59}, {"member": "(+1/0)", "note": "It lies on site 1 of In's 2 kinds (6 O at a mean 2.19 Å in the crystal). Its own record has further notes. It's outside the gap in r²SCAN.", "HSE06": 2.89, "DD-r²SCAN": 3.34, "HISS": 3.31, "r²SCAN": 2.08}], "agreement": {"margin": 0.03, "all methods": {"on_each_member's_sign": {"disagree": 0}, "on_each_pair's_order": {"disagree": 0}}, "DD-r²SCAN against HSE06": {"on_each_member's_sign": {"disagree": 0}, "on_each_pair's_order": {"disagree": 0}, "mean_difference": 0.44, "mean_absolute_difference_as_percent_of_the_mean_size": 16.7, "mean_absolute_difference_in_changes_between_members_as_percent_of_their_mean_size": 3.9}, "HISS against HSE06": {"on_each_member's_sign": {"disagree": 0}, "on_each_pair's_order": {"disagree": 0}, "mean_difference": 0.38, "mean_absolute_difference_as_percent_of_the_mean_size": 14.4, "mean_absolute_difference_in_changes_between_members_as_percent_of_their_mean_size": 15.7}, "r²SCAN against HSE06": {"on_each_member's_sign": {"disagree": 0}, "on_each_pair's_order": {"disagree": 0}, "mean_difference": -0.8, "mean_absolute_difference_as_percent_of_the_mean_size": 30.4, "mean_absolute_difference_in_changes_between_members_as_percent_of_their_mean_size": 3.9}}}, {"quantity": "the mean of the two charges' relaxation energies, in eV", "methods_and_checks": ["DFT, in supercells of 120 to 224 sites, with the screened hybrid HSE06, r²SCAN with 1/ε∞ of exact exchange (DD-r²SCAN), the middle-range hybrid HISS and plain r²SCAN. Each has its own band edges and its own curves, along the line between the two charges' minima. A small v is a vacancy. These missed their lab check: 20 in HSE06, mostly in GaN, were too large by 0.17 eV on average (53% of their mean), as an offset and not a factor, though changes within a host were good to 28%."], "members": [{"member": "(+2/+1)", "note": "It lies on site 2 of In's 2 kinds (6 O at a mean 2.19 Å in the crystal). HSE06's and r²SCAN's rest on an extended curve.", "HSE06": 1.13, "DD-r²SCAN": 1.21, "HISS": 1.27, "r²SCAN": 0.93}, {"member": "(+1/0)", "note": "It lies on site 1 of In's 2 kinds (6 O at a mean 2.19 Å in the crystal). Its own record has further notes. HSE06's and r²SCAN's rest on an extended curve.", "HSE06": 0.91, "DD-r²SCAN": 0.99, "HISS": 1.06, "r²SCAN": 0.76}], "agreement": {"margin": 0.03, "all methods": {"on_each_member's_sign": {"disagree": 0}, "on_each_pair's_order": {"disagree": 0}}, "DD-r²SCAN against HSE06": {"on_each_member's_sign": {"disagree": 0}, "on_each_pair's_order": {"disagree": 0}, "mean_difference": 0.08, "mean_absolute_difference_as_percent_of_the_mean_size": 7.8, "mean_absolute_difference_in_changes_between_members_as_percent_of_their_mean_size": 0.0}, "HISS against HSE06": {"on_each_member's_sign": {"disagree": 0}, "on_each_pair's_order": {"disagree": 0}, "mean_difference": 0.145, "mean_absolute_difference_as_percent_of_the_mean_size": 14.2, "mean_absolute_difference_in_changes_between_members_as_percent_of_their_mean_size": 4.5}, "r²SCAN against HSE06": {"on_each_member's_sign": {"disagree": 0}, "on_each_pair's_order": {"disagree": 0}, "mean_difference": -0.175, "mean_absolute_difference_as_percent_of_the_mean_size": 17.2, "mean_absolute_difference_in_changes_between_members_as_percent_of_their_mean_size": 22.7}}}, {"quantity": "the classical barrier to capturing an electron, in eV, where the level is in the gap and the curves give one under 2.5", "methods_and_checks": ["DFT, in supercells of 120 to 224 sites, with the screened hybrid HSE06, r²SCAN with 1/ε∞ of exact exchange (DD-r²SCAN), the middle-range hybrid HISS and plain r²SCAN. Each has its own band edges and its own curves, along the line between the two charges' minima. A small v is a vacancy. These missed their lab check: half of 16 in HSE06 were 0.12 to 2.3 eV where the measured activation energy is under 0.09, so a high one doesn't show that the real capture is slow."], "members": [{"member": "(+2/+1)", "note": "It lies on site 2 of In's 2 kinds (6 O at a mean 2.19 Å in the crystal). r²SCAN's rests on an extended curve.", "HSE06": 0.09, "DD-r²SCAN": 0.0, "HISS": 0.0}, {"member": "(+1/0)", "note": "It lies on site 1 of In's 2 kinds (6 O at a mean 2.19 Å in the crystal). Its own record has further notes.", "DD-r²SCAN": 0.02, "HISS": 0.03}]}, {"quantity": "the classical barrier to capturing a hole, in eV, where the level is in the gap and the curves give one under 2.5", "methods_and_checks": ["DFT, in supercells of 120 to 224 sites, with the screened hybrid HSE06, r²SCAN with 1/ε∞ of exact exchange (DD-r²SCAN), the middle-range hybrid HISS and plain r²SCAN. Each has its own band edges and its own curves, along the line between the two charges' minima. A small v is a vacancy. These missed their lab check: half of 16 in HSE06 were 0.12 to 2.3 eV where the measured activation energy is under 0.09, so a high one doesn't show that the real capture is slow."], "members": [{"member": "(+2/+1)", "note": "It lies on site 2 of In's 2 kinds (6 O at a mean 2.19 Å in the crystal)."}, {"member": "(+1/0)", "note": "It lies on site 1 of In's 2 kinds (6 O at a mean 2.19 Å in the crystal). Its own record has further notes. HSE06's, DD-r²SCAN's and HISS's rest on an extended curve."}]}]}